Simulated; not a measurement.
{"formula": "K2Tl(HF2)F4", "space_group": "P-1", "property": "refractive index and optical absorption", "method": {"name": "r²SCAN by independent particles, moved to HSE06's gap, without excitons, local fields, phonons or spin–orbit coupling", "program": "dft", "known_error": "In our tests on 54 crystals with direct gaps over 1.2 eV, it missed the refractive index measured below the gap by 3% on average, while Abbe numbers were about a quarter too high, and absorption near the edge was often only half the measured."}, "notes": ["If p, d or f levels of Tl form a band edge, spin–orbit coupling mixes them, which can brighten a weak or forbidden transition, though not one that parity forbids, and can shrink the spread between polarisations.", "The onsets rest on HSE06's gap, which is too narrow in such halides, and leave out excitons, which lower a real edge and so take back part of that error. In our tests on five, that gap lay from 1.5 eV under the measured edge of absorption to 0.3 above it.", "The remaining notes are on the crystal's structure and ground state.", "The gap of a halide in r²SCAN is typically 25 to 35% too narrow, by our tests."], "caution": "The crystal's structure or ground state is in some doubt; see the notes after the results.", "values": {"refractive_index_at_long_wavelengths": 1.5, "electronic_permittivity": 2.26, "refractive_index_at_589_nm": 1.52, "refractive_index_at_589_nm_by_polarisation": {"nearly perpendicular to the ab plane": 1.48, "at 21° from a": 1.52, "at 12° from b": 1.55}, "birefringence_at_long_wavelengths": 0.069, "birefringence_at_589_nm": 0.074, "abbe_number": 46, "onset_of_direct_absorption_at_1_per_μm_eV": 5.33, "onset_above_band_gap_eV": 0.47, "onset_of_direct_absorption_at_10_per_μm_eV": 5.67, "direct_absorption_at_589_nm_per_μm": 0, "efficiency_of_an_ideal_solar_cell_0.5_μm_thick_by_direct_absorption_percent": 0.0}, "structure": {"cell": {"a": 3.878, "b": 7.096, "c": 6.309, "alpha": 118.59, "beta": 91.47, "gamma": 99.61}, "sites": [["K", "2i", 0.4017, 0.6888, 0.3033], ["Tl", "1a", 0, 0, 0], ["H", "1g", 0, 0.5, 0.5], ["F", "2i", 0.1127, 0.3465, 0.4354], ["F", "2i", 0.1019, 0.2849, 0.9653], ["F", "2i", 0.5043, 0.0342, 0.2203]], "relaxed_in": "r²SCAN", "starting_structure": "a calculated one from the Alexandria database"}, "ground_state": {"method": "r²SCAN", "program": "dft", "energy_above_hull_meV_per_atom": 52, "magnetic_order": "none"}, "notes_on_the_results": {"notes": ["Every transition is moved up by 1.30 eV, which makes the least direct gap 5.12 eV, as in HSE06. The band gap in HSE06 is 4.86 eV, and without phonons nothing is absorbed between the two.", "The transition across r²SCAN's least direct gap, at Γ, is forbidden or nearly so: its Kane energy 2|p|²/m is under 0.01 eV. The first transition at that point whose mean Kane energy is 1 eV or more lies 1.99 eV higher.", "Some polarisation reaches 1 per μm at 5.30 eV, and at 5.53 eV all of them do, a spread of 0.22 eV. The first polarisation lies at 53° from c and the last at 22° from a, 86° apart.", "Up to 12 eV, the mean ε₂, smoothed by 0.1 eV, has peaks of 1.5 at 6.1 eV, 1.8 at 7.7 eV and 1.4 at 8.5 eV.", "The remaining notes are on the crystal's structure and ground state.", "The crystal's relaxation moved far from the starting structure."]}, "run_times": {"this_property": ["HSE06 single point with band energies (10 atoms, 45 k-points, bands at 7 k-points): 13 s on 16 vCPUs (Intel Xeon).", "r²SCAN single point with independent-particle optics (10 atoms, 112 k-points, 69 bands, k·p interpolation between the k-points): 25 s on 4 vCPUs (AMD EPYC).", "r²SCAN single point with independent-particle optics (10 atoms, 112 k-points, 1 k-point for the optics, 19 empty bands): 8 s on 4 vCPUs (AMD EPYC).", "Together these used 5.7 vCPU-minutes."]}}